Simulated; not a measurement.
{"formula": "WCo3", "space_group": "P-6m2", "property": "vacancy", "of": {"defect": "Co vacancy", "site": ["Co", "2h", "1/3", "2/3", 0.2674], "ends_as": "W on Co's site beside a vacancy of W", "charge": 0}, "method": {"name": "r²SCAN supercell, relaxed in a fixed cell", "program": "dft", "known_error": "In 25 pure metals the vacancy's energy was 0.3 eV from the measured one on average and up to 1.1 eV off; no alloy or metallic compound was checked, and of magnetic compounds only two oxides, whose O vacancies were 0.3 and 0.9 eV too high."}, "notes": ["It is in an antiferromagnetic supercell of 104 atoms that repeats every 9.5 Å.", "An element's sites are numbered in the order in which the structure lists them.", "The values leave out spin–orbit coupling.", "The remaining notes are on the crystal's structure and ground state.", "r²SCAN can give a metal moments that are too large, or that the real one lacks, and can choose the wrong order."], "caution": "Some of these results are doubtful; see the notes after them.", "values": {"formation_energy_with_its_atom_put_in_its_element_eV": 0.47, "the_same_with_no_atom_moved_eV": 1.86, "element_as": "ferromagnetic fcc Co (space group Fm-3m, lower in r²SCAN than its usual form)", "change_of_net_moment_muB": 3.1}, "structure": {"cell": {"a": 2.624, "c": 8.227}, "sites": [["W", "1a", 0, 0, 0], ["Co", "1b", 0, 0, 0.5], ["Co", "2h", "1/3", "2/3", 0.2674]], "relaxed_in": "r²SCAN", "starting_structure": "an ordered model of a disordered alloy, made by putting other elements into a structure from the Materials Project or the Crystallography Open Database and relaxing it with the learned potential PET-OMat"}, "ground_state": {"method": "r²SCAN", "program": "dft", "energy_above_hull_meV_per_atom": 305, "magnetic_order": "antiferromagnetic"}, "notes_on_the_results": {"notes": ["Of the sites that DFT relaxed, the cheapest is Co2.", "Relaxing moves the nearest atoms: 9 Co by between 0.02 Å inwards and 0.14 Å outwards; 3 W by between 2.43 Å inwards and 0.13 Å outwards. One W atom moves into the empty site and leaves its own, so the defect is an antisite beside a vacancy of W. The distances that shorten by 0.4 Å or more, to under 3.6 Å, are 2 Co–W from 4.88 to 2.61 Å, 1 Co–W from 4.11 to 2.63 Å, 2 Co–W from 3.74 to 2.69 Å, 2 Co–W from 4.57 to 2.75 Å and 2 Co–W from 4.88 to 3.58 Å.", "A learned potential (PET-OMat) gave DFT its first guess. It also pushed the atoms around this vacancy to look for other minima, and the lowest that it reached in that way led DFT to the form that counts. Such a search can miss a still lower one. Also relaxed: Co2 from the undistorted crystal, 0.16 eV higher (its largest move is W's 1.32 Å and its shortest new contact is Co–W at 2.61 Å). That comparison is only on the relaxation's coarser k-points. A further site was relaxed only with that potential, which can't rule out Co1.", "The crystal lies above a mixture that has elemental Co, so Co's chemical potential in it may be above the element's, which would raise the energy by as much.", "The remaining notes are on the crystal's structure and ground state.", "Another structure of this formula, a measured one (COD 1524836) in space group P6_3/mmc, lies 217 meV per atom below the crystal."]}, "run_times": {"this_property": ["The learned potential PET-OMat, relaxations of a supercell with a vacancy (103 atoms, 2 defect positions): 1.9 min on 16 vCPUs (AMD EPYC).", "r²SCAN relaxation in a fixed cell, 3 runs (18 k-points, spin-polarised): from 8.9 min (104 atoms, 5 steps) to 38 min (103 atoms, 25 steps) on 16 vCPUs (AMD EPYC), summing to 60 min.", "r²SCAN single point, 3 runs (spin-polarised): from 18 s (8 atoms, 234 k-points) to 5.2 min (103 atoms, 18 k-points) on 16 vCPUs (AMD EPYC), summing to 6.9 min.", "r²SCAN single point (103 atoms, 108 k-points, spin-polarised): 49 min on 32 vCPUs (Intel Xeon).", "Together these used 44 vCPU-hours.", "Its runs, timed or not, include those on the perfect crystal, but not any shared ones behind its element's energy."]}}